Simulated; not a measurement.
{"formula": "C10H8MnO6", "space_group": "C2/c", "property": "effective masses", "method": {"name": "r²SCAN+rVV10 without spin–orbit coupling or phonons, as the bare bands' conductivity masses, averaged over each edge's carriers at 300 K", "program": "The DFT code and BoltzTraP2 26.3.1", "known_error": "We have no test on magnets or on bands as narrow as its electrons' and holes', whose masses depend strongly on the functional, and whose real carriers often hop as small polarons."}, "notes": ["A carrier's mass is the harmonic mean over directions.", "The distance to the next band is the least at one k-point, among the states within 0.1 eV of the edge.", "The moments are held in their order, which a real crystal may have lost at 300 K. Another order, even of nearly the same energy, can halve or double a heavy mass.", "Values are capped at 50 mₑ. A heavier mass is only rough, and the interpolation's noise can make it far too light.", "Coordinates of k are in the reciprocal axes of the conventional cell.", "The remaining notes are on the crystal's structure and ground state.", "Without a U, the gap in r²SCAN+rVV10 of a compound with moments on an open d shell can be several times too narrow.", "r²SCAN+rVV10 can choose the wrong magnetic order, or give one to a crystal that really has none."], "caution": "Some of these results are doubtful; see the notes after them.", "values": {"electron_mass_mₑ": 7.3, "electron_masses_by_direction_mₑ": {"at 4° from the normal to the bc plane": 3.4, "at 4° from c": 13, "along b": 25}, "electron_density_of_states_mass_mₑ": 8.3, "effective_density_of_conduction_states_at_300_K_per_cm3": 6e+20, "conduction_bottom_at": "zone-boundary point k = (1, 0, −0.5)", "distance_to_the_next_conduction_band_of_its_spin_eV": 0.02, "hole_mass_mₑ": "over 50", "hole_masses_by_direction_mₑ": {"at 17° from a": 35, "at 17° from the normal to the ab plane": "over 50", "along b": "over 50"}, "hole_density_of_states_mass_mₑ": 16, "effective_density_of_valence_states_at_300_K_per_cm3": 1.6e+21, "valence_top_at": "zone-boundary point k = (1, 0, −0.5)", "distance_to_the_next_valence_band_of_its_spin_eV": 0.2}, "structure": {"cell": {"a": 16.601, "b": 8.506, "c": 7.215, "beta": 98.23}, "sites": [["Mn", "4e", 0, 0.0892, 0.25], ["H", "8f", 0.0469, 0.3945, 0.0245], ["H", "8f", 0.1336, 0.5066, 0.1258], ["H", "8f", 0.1465, 0.3256, 0.006], ["H", "8f", 0.2453, 0.1019, 0.7907], ["C", "8f", 0.1011, 0.1282, 0.6085], ["C", "8f", 0.1092, 0.3889, 0.0947], ["C", "8f", 0.1759, 0.1952, 0.5478], ["C", "8f", 0.1767, 0.2787, 0.3794], ["C", "8f", 0.2492, 0.168, 0.6644], ["O", "8f", 0.0313, 0.1619, 0.5206], ["O", "8f", 0.1051, 0.3041, 0.2648], ["O", "8f", 0.1093, 0.0363, 0.747]], "relaxed_in": "r²SCAN+rVV10", "starting_structure": "a measured one from the Crystallography Open Database"}, "ground_state": {"method": "r²SCAN+rVV10", "program": "dft", "energy_above_hull_meV_per_atom": 239, "magnetic_order": "antiferromagnetic"}, "notes_on_the_results": {"notes": ["Holes, whose edge lies at the zone-boundary point k = (1, 0, −0.5): 35.0 mₑ at 17° from a, 56 at 17° from the normal to the ab plane and 120 along b, with a harmonic mean of 55. Their density-of-states mass, with all bands and valleys, is 16.2 mₑ. At the edge's own wavevector, the next band of its spin lies 0.29 eV lower. Among the states within 0.1 eV of the edge, that vertical distance falls to about 0.20 eV.", "The gap of these bands, 1.90 eV, is well under HSE06's, 3.34, so their edges may be other states than the real ones, or have other shapes."]}, "run_times": {"this_property": ["r²SCAN+rVV10 single point with band energies, 5 runs (50 atoms, 80 k-points, spin-polarised): from 61 s (bands at 37 k-points) to 5.4 min (bands at 320 k-points) on 16 vCPUs (AMD EPYC), summing to 16 min.", "BoltzTraP2, band interpolation and Boltzmann transport (50 atoms, 8 bands, 391 irreducible k-points): 3 s on 4 vCPUs (AMD EPYC).", "Together these used 4.4 vCPU-hours."]}}